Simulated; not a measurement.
{"formula": "Ti4MnN2", "space_group": "Cmcm", "property": "orbital make-up of the electronic states", "method": {"name": "r²SCAN, with Löwdin's projections of the states", "program": "our DFT code", "known_error": "In our tests on 61 crystals, our DFT code and VASP agreed within 0.05 eV on a centre and 1 point on a share nine times in ten, but another choice of orbitals often changes a share by 10 to 60% of itself, and typically moves a centre by 0.1 eV, or by 0.3 for an early metal's d and 0.7 for a metal's p."}, "notes": ["Our DFT code projects the states on free atoms' orbitals, made orthogonal by Löwdin's method, and our own script averages over energy, so counts and shares are approximate.", "A shell's centre is the mean energy of the middle 80% of its filled states, over all its element's atoms, and its marks are the means around their 10% and 90% points. Its count includes its share of the bonds, so a formally empty shell has one too.", "What a shell has below the lowest energy that is counted, as in the 2s bands of N, O and F, is left out, so its count can be short.", "Energies are from the Fermi level, and states are counted down to −12 eV. A shell may have gaps between its marks, so its centre is a mean and needn't be a level. Weight in a distant band can pull a mark far out, and the centre too.", "Densities of states are of both spins, and are converged to about 5%, except beside narrow peaks and in dips. Those at the Fermi level are averaged over about 0.1 eV, so beside a steep edge they take in its tail.", "The rest of the states lies in shells that aren't named, such as most elements' outer s, or in no orbital, as between the atoms. Most metals' empty p shells aren't projected on, so their neighbours' counts and shares take in part of that weight.", "The remaining notes are on the crystal's structure and ground state.", "r²SCAN can give a metal moments that are too large, or that the real one lacks, and can choose the wrong order."], "structure": {"cell": {"a": 3.019, "b": 10.266, "c": 10.829}, "sites": [["Ti", "4a", 0, 0, 0], ["Ti", "4c", 0, 0.4237, 0.25], ["Ti", "8f", 0, 0.2662, 0.6078], ["Mn", "4c", 0, 0.1073, 0.25], ["N", "8f", 0, 0.3655, 0.0581]], "relaxed_in": "r²SCAN", "starting_structure": "a calculated one from the Alexandria database"}, "values": {"filled_shells": {"Ti 3d": {"electrons_per_atom": 2.8, "centre_eV": -2.22, "lower_mark_eV": -5.4, "upper_mark_eV": -0.5}, "Mn 3d": {"electrons_per_atom": 5.8, "centre_eV": -2.03, "lower_mark_eV": -2.9, "upper_mark_eV": -0.7}, "N 2p": {"electrons_per_atom": 4.2, "centre_eV": -5.04, "lower_mark_eV": -6.2, "upper_mark_eV": -3.5}}, "states_at_the_fermi_level_per_eV_per_atom": 0.35, "mean_states_per_eV_per_atom_in_ranges_from_the_fermi_level": {"−1.5 to 0 eV": 0.74, "−0.3 to 0 eV": 0.39, "0 to 0.3 eV": 0.38, "0 to 1.5 eV": 0.61}, "shares_at_the_fermi_level_percent": {"Ti 3d": 68, "Mn 3d": 21, "N 2p": 4, "the rest": 7}, "states_at_the_fermi_level_per_eV_per_atom_of_its_element": {"Ti 3d": 0.41, "Mn 3d": 0.51, "N 2p": 0.049}}, "ground_state": {"method": "r²SCAN", "program": "our DFT code", "energy_above_hull_meV_per_atom": 82, "magnetic_order": "antiferromagnetic"}, "notes_on_the_results": {"notes": ["Within 1.5 eV of the Fermi level the density of states, per eV and atom and averaged over about 0.1 eV, is highest (1.04) at −0.95 eV. It stays above half of that from −2.98 to −0.28 eV, which reaches beyond those 1.5 eV. Within 1.5 eV of the Fermi level it is lowest (0.35) at +0.05 eV."]}, "run_times": {"this_property": ["Our DFT code, r²SCAN single point with density of states (28 atoms, 192 k-points, 924-point k-mesh for the density of states, spin-polarised): 6.2 min on 16 vCPUs (Intel Xeon)."]}}